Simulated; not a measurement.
{"formula": "Ag3IrF7", "space_group": "Cm", "property": "electronic permittivity and Born charges", "method": {"name": "HSE06 perturbation theory, with the ions held, on the structure from r²SCAN, in its magnetic order", "program": "dft", "known_error": "In our tests of HSE06 on 15 magnetic insulators, beside four in which it gave no value or didn't finish, the electronic permittivity was typically 6% from the measured one, and no crystal's mean error was much over 10%, except in two compounds of Eu, whose values were 20 and 51% too high, but no tested crystal had a moment on a 4d or 5d metal."}, "notes": ["The indices and the reflectance, at normal incidence, hold well below the gap and above the vibrations, and the polarisability is by Clausius and Mossotti's relation. A single permittivity is a mean over directions, and the single index and the reflectance follow from the mean electronic permittivity. The principal indices are listed lowest first, and the birefringence is their spread.", "Tensors have x along a and y in the plane of a and b, and a Born tensor is that of the atom at its site's listed position, with a row for each direction of the field. An element's sites are numbered in the structure's order.", "The structure's stability wasn't tested in HSE06.", "The remaining notes are on the crystal's structure and ground state.", "The ground state's two gaps alone don't show whether spin–orbit coupling has inverted the bands.", "The magnetic orders were compared without spin–orbit coupling, which is strong on Ir, and can change which is lowest.", "r²SCAN can choose the wrong magnetic order, or give one to a crystal that really has none."], "caution": "Some of these results are doubtful; see the notes after them.", "values": {"electronic_permittivity": 3.1, "refractive_index": 1.76, "principal_refractive_indices": [1.701, 1.79, 1.791], "birefringence": 0.09, "reflectance_below_the_gap": 0.076, "electronic_polarisability_Å3_per_formula_unit": 15.7, "electronic_permittivity_tensor": [[2.9, 0, -0.03], [0, 3.21, 0], [-0.03, 0, 3.2]], "born_charges_e": [{"site": "Ag1", "mean": 1.44, "tensor": [[1.45, 0, -0.1], [0, 1.46, 0], [-0.18, 0, 1.42]]}, {"site": "Ag2", "mean": 1.32, "tensor": [[1.3, 0.21, -0.01], [0.13, 1.28, -0.26], [-0.02, -0.36, 1.38]]}, {"site": "Ir", "mean": 3.65, "tensor": [[2.89, 0, 0.21], [0, 4.16, 0], [0.22, 0, 3.91]]}, {"site": "F1", "mean": -1.12, "tensor": [[-0.96, 0, 0.38], [0, -1.03, 0], [0.39, 0, -1.35]]}, {"site": "F2", "mean": -1.07, "tensor": [[-1.31, 0, 0.55], [0, -0.96, 0], [0.5, 0, -0.93]]}, {"site": "F3", "mean": -1.12, "tensor": [[-1.47, 0, 0.41], [0, -0.76, 0], [0.26, 0, -1.13]]}, {"site": "F4", "mean": -1.14, "tensor": [[-0.89, 0.2, -0.36], [0.12, -1.41, 0.65], [-0.29, 0.7, -1.13]]}, {"site": "F5", "mean": -1.08, "tensor": [[-0.71, 0.28, -0.35], [0.22, -1.31, 0.63], [-0.29, 0.59, -1.21]]}]}, "structure": {"cell": {"a": 8.263, "b": 7.497, "c": 5.935, "beta": 119.94}, "sites": [["Ag", "2a", 0, 0, 0], ["Ag", "4b", 0.0219, 0.2313, 0.4138], ["Ir", "2a", 0.5185, 0, 0.9295], ["F", "2a", 0.0332, 0, 0.6497], ["F", "2a", 0.3961, 0, 0.1457], ["F", "2a", 0.6548, 0, 0.7325], ["F", "4b", 0.1757, 0.3124, 0.1609], ["F", "4b", 0.3649, 0.1863, 0.7011]], "relaxed_in": "r²SCAN", "starting_structure": "a calculated one from the Alexandria database"}, "ground_state": {"method": "r²SCAN", "program": "dft", "energy_above_hull_meV_per_atom": 17, "magnetic_order": "ferromagnetic", "kind_of_order_is_decided_in_this_method": false}, "notes_on_the_results": {"notes": ["Where the gap without exact exchange is narrow or closed, as it is here, HSE06's electronic permittivity can be far off.", "Spin–orbit coupling may invert the bands, and these values, which leave it out, could then be far off.", "The remaining notes are on the crystal's structure and ground state.", "The magnetic order is undecided, since the lowest states are too close to rank with confidence.", "The gap depends on the order: in r²SCAN and on the same k-points, another state, with opposed spins and no net moment, has a gap that is 0.10 eV wider.", "Without a U, the gap in r²SCAN of a compound with moments on an open d shell can be several times too narrow.", "Spin–orbit coupling takes the ground state's largest spin moment from 0.47 to 0.31 μB."]}, "run_times": {"this_property": ["HSE06 single point (11 atoms, 48 k-points, spin-polarised): 84 s on 16 vCPUs (Intel Xeon).", "HSE06 DFPT permittivity and Born charges with their ground state (11 atoms, 48 k-points, further k-points of its own for the field's response, spin-polarised): 6.0 min on 32 vCPUs (Intel Xeon).", "Together these used 3.6 vCPU-hours."]}}